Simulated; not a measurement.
{"formula": "C13H23BrO", "space_group": "P2_1", "property": "electric field gradients and quadrupole couplings", "method": {"name": "r²SCAN+rVV10", "program": "dft", "known_error": "In our tests on 74 crystals, 83 quadrupole couplings of various elements lay typically 10% from the measured ones, and within 25% four times in five, though small ones can be far off."}, "notes": ["The gradients are for atoms at rest. Vzz is the tensor's principal value of largest size. A coupling is the size of eQVzz/h, for the isotope's tabulated quadrupole moment Q (Stone, IAEA, INDC(NDS)-0833, 2021). A site's number counts its element's sites in the structure's order.", "Our tests had no ²H. Where water or a CH₃, NH₃ or NH₄ group turns, a measured coupling is an average, and can be far smaller.", "The remaining notes are on the crystal's structure and ground state.", "In a crystal of molecules, the gap in r²SCAN+rVV10 was typically 35 to 45% narrower than by G₀W₀ in our tests."], "caution": "Some of these results are doubtful; see the notes after them.", "structure": {"cell": {"a": 6.524, "b": 7.87, "c": 12.064, "beta": 96.72}, "sites": [["C", "2a", 0.0249, -0.0016, 0.1822], ["C", "2a", 0.0302, 0.8823, 0.2837], ["C", "2a", 0.0444, 0.9881, 0.3904], ["C", "2a", 0.1577, 0.266, 0.7264], ["C", "2a", 0.181, 0.2372, 0.0858], ["C", "2a", 0.2059, 0.1239, 0.1896], ["C", "2a", 0.2082, 0.231, 0.2967], ["C", "2a", 0.2244, 0.1127, 0.398], ["C", "2a", 0.3179, 0.5, 0.3996], ["C", "2a", 0.3243, 0.388, 0.0889], ["C", "2a", 0.3391, 0.4836, 0.198], ["C", "2a", 0.3668, 0.3789, 0.3067], ["C", "2a", 0.4097, 0.8187, 0.6641], ["H", "2a", 0.0279, 0.9217, 0.1063], ["H", "2a", 0.0251, 0.2919, 0.0794], ["H", "2a", 0.0594, 0.9034, 0.4631], ["H", "2a", 0.055, 0.2917, 0.29], ["H", "2a", 0.1006, 0.5583, 0.6078], ["H", "2a", 0.1208, 0.5694, 0.8273], ["H", "2a", 0.1539, 0.1818, 0.6541], ["H", "2a", 0.1661, 0.186, 0.8011], ["H", "2a", 0.1706, 0.8052, 0.2872], ["H", "2a", 0.1569, 0.5416, 0.3874], ["H", "2a", 0.1886, 0.1606, 0.0107], ["H", "2a", 0.1895, 0.5494, 0.1947], ["H", "2a", 0.2288, 0.1872, 0.4747], ["H", "2a", 0.3001, 0.3408, 0.7309], ["H", "2a", 0.2796, 0.4736, 0.0194], ["H", "2a", 0.305, 0.9273, 0.6632], ["H", "2a", 0.3464, 0.4405, 0.4816], ["H", "2a", 0.3694, 0.0421, 0.4025], ["H", "2a", 0.3649, 0.7245, 0.7225], ["H", "2a", 0.3977, 0.9677, 0.1284], ["H", "2a", 0.3899, 0.7628, 0.5806], ["H", "2a", 0.4162, 0.6128, 0.4008], ["H", "2a", 0.4559, 0.5836, 0.2003], ["O", "2a", 0.3963, 0.0314, 0.1971], ["Br", "2a", 0.3949, 0.8188, 0.9507]], "relaxed_in": "r²SCAN+rVV10", "starting_structure": "a measured one from the Crystallography Open Database"}, "values": {"sites": {"C1": {"Vzz_1e21_V_per_m2": 0.38, "asymmetry": 0.27}, "C2": {"Vzz_1e21_V_per_m2": -0.52, "asymmetry": 0.57}, "C3": {"Vzz_1e21_V_per_m2": -0.28, "asymmetry": 0.27}, "C4": {"Vzz_1e21_V_per_m2": -0.33, "asymmetry": 0.77}, "C5": {"Vzz_1e21_V_per_m2": 0.69, "asymmetry": 0.3}, "C6": {"Vzz_1e21_V_per_m2": 3.39, "asymmetry": 0.18}, "C7": {"Vzz_1e21_V_per_m2": 0.23, "asymmetry": 0.91}, "C8": {"Vzz_1e21_V_per_m2": -0.54, "asymmetry": 0.8}, "C9": {"Vzz_1e21_V_per_m2": 0.44, "asymmetry": 0.3}, "C10": {"Vzz_1e21_V_per_m2": 5.36, "asymmetry": 0.07}, "C11": {"Vzz_1e21_V_per_m2": 0.74, "asymmetry": 0.66}, "C12": {"Vzz_1e21_V_per_m2": 0.29, "asymmetry": 0.75}, "C13": {"Vzz_1e21_V_per_m2": 0.77, "asymmetry": 0.9}, "H1": {"Vzz_1e21_V_per_m2": 2.7, "asymmetry": 0.02, "isotope": "2H", "quadrupole_coupling_size_MHz": 0.187, "highest_NQR_line_MHz": 0.141}, "H2": {"Vzz_1e21_V_per_m2": 2.66, "asymmetry": 0.03, "isotope": "2H", "quadrupole_coupling_size_MHz": 0.184, "highest_NQR_line_MHz": 0.139}, "H3": {"Vzz_1e21_V_per_m2": 2.73, "asymmetry": 0.02, "isotope": "2H", "quadrupole_coupling_size_MHz": 0.189, "highest_NQR_line_MHz": 0.142}, "H4": {"Vzz_1e21_V_per_m2": 2.58, "asymmetry": 0.01, "isotope": "2H", "quadrupole_coupling_size_MHz": 0.178, "highest_NQR_line_MHz": 0.134}, "H5": {"Vzz_1e21_V_per_m2": 2.69, "asymmetry": 0.02, "isotope": "2H", "quadrupole_coupling_size_MHz": 0.186, "highest_NQR_line_MHz": 0.14}, "H6": {"Vzz_1e21_V_per_m2": 2.65, "asymmetry": 0.02, "isotope": "2H", "quadrupole_coupling_size_MHz": 0.183, "highest_NQR_line_MHz": 0.138}, "H7": {"Vzz_1e21_V_per_m2": 2.81, "asymmetry": 0.02, "isotope": "2H", "quadrupole_coupling_size_MHz": 0.194, "highest_NQR_line_MHz": 0.147}, "H8": {"Vzz_1e21_V_per_m2": 2.78, "asymmetry": 0.02, "isotope": "2H", "quadrupole_coupling_size_MHz": 0.192, "highest_NQR_line_MHz": 0.145}, "H9": {"Vzz_1e21_V_per_m2": 2.69, "asymmetry": 0.01, "isotope": "2H", "quadrupole_coupling_size_MHz": 0.186, "highest_NQR_line_MHz": 0.14}, "H10": {"Vzz_1e21_V_per_m2": 2.79, "asymmetry": 0.03, "isotope": "2H", "quadrupole_coupling_size_MHz": 0.193, "highest_NQR_line_MHz": 0.146}, "H11": {"Vzz_1e21_V_per_m2": 2.7, "asymmetry": 0.03, "isotope": "2H", "quadrupole_coupling_size_MHz": 0.187, "highest_NQR_line_MHz": 0.142}, "H12": {"Vzz_1e21_V_per_m2": 2.63, "asymmetry": 0.04, "isotope": "2H", "quadrupole_coupling_size_MHz": 0.182, "highest_NQR_line_MHz": 0.138}, "H13": {"Vzz_1e21_V_per_m2": 2.78, "asymmetry": 0.03, "isotope": "2H", "quadrupole_coupling_size_MHz": 0.192, "highest_NQR_line_MHz": 0.146}, "H14": {"Vzz_1e21_V_per_m2": 2.69, "asymmetry": 0.02, "isotope": "2H", "quadrupole_coupling_size_MHz": 0.186, "highest_NQR_line_MHz": 0.14}, "H15": {"Vzz_1e21_V_per_m2": 2.72, "asymmetry": 0.04, "isotope": "2H", "quadrupole_coupling_size_MHz": 0.188, "highest_NQR_line_MHz": 0.143}, "H16": {"Vzz_1e21_V_per_m2": 2.81, "asymmetry": 0.03, "isotope": "2H", "quadrupole_coupling_size_MHz": 0.194, "highest_NQR_line_MHz": 0.147}, "H17": {"Vzz_1e21_V_per_m2": 2.82, "asymmetry": 0.02, "isotope": "2H", "quadrupole_coupling_size_MHz": 0.195, "highest_NQR_line_MHz": 0.147}, "H18": {"Vzz_1e21_V_per_m2": 2.75, "asymmetry": 0.03, "isotope": "2H", "quadrupole_coupling_size_MHz": 0.19, "highest_NQR_line_MHz": 0.144}, "H19": {"Vzz_1e21_V_per_m2": 2.82, "asymmetry": 0.03, "isotope": "2H", "quadrupole_coupling_size_MHz": 0.195, "highest_NQR_line_MHz": 0.148}, "H20": {"Vzz_1e21_V_per_m2": 4.02, "asymmetry": 0.15, "isotope": "2H", "quadrupole_coupling_size_MHz": 0.278, "highest_NQR_line_MHz": 0.218}, "H21": {"Vzz_1e21_V_per_m2": 2.8, "asymmetry": 0.03, "isotope": "2H", "quadrupole_coupling_size_MHz": 0.193, "highest_NQR_line_MHz": 0.147}, "H22": {"Vzz_1e21_V_per_m2": 2.77, "asymmetry": 0.03, "isotope": "2H", "quadrupole_coupling_size_MHz": 0.191, "highest_NQR_line_MHz": 0.145}, "H23": {"Vzz_1e21_V_per_m2": 2.72, "asymmetry": 0.03, "isotope": "2H", "quadrupole_coupling_size_MHz": 0.188, "highest_NQR_line_MHz": 0.143}, "O": {"Vzz_1e21_V_per_m2": -17.4, "asymmetry": 0.89, "isotope": "17O", "quadrupole_coupling_size_MHz": 10.8, "highest_NQR_line_MHz": 2.9}, "Br": {"Vzz_1e21_V_per_m2": 63.6, "asymmetry": 0.03, "Vzz_axis": "towards a neighbouring C", "isotope": "79Br", "quadrupole_coupling_size_MHz": 475, "highest_NQR_line_MHz": 237}}}, "ground_state": {"method": "r²SCAN+rVV10", "program": "dft", "energy_above_hull_meV_per_atom": 73, "magnetic_order": "none"}, "notes_on_the_results": {"notes": ["Among the atoms of Br, Vzz lies along 2 different directions.", "By Löwdin's projections, Br's p orbital along the axis of Vzz holds 1.30 electrons, and the two across it 1.94 each on average. These counts move charge from anions to cations, so they compare only between sites with like neighbours, and to about 0.03 electron. In our tests such counts followed large changes of a gradient, but not always those of about 10%.", "Where the asymmetry is near 1, Vzz's sign and axis say little.", "The remaining notes are on the crystal's structure and ground state.", "Its volume ends 6% smaller than in the measured structure from which it began. The calculation leaves out thermal and zero-point expansion."]}, "run_times": {"this_property": ["r²SCAN+rVV10 single point with electric field gradients (76 atoms, 75 k-points): 27 s on 16 vCPUs (AMD EPYC).", "r²SCAN+rVV10 single point (76 atoms, 75 k-points): 47 s on 16 vCPUs (AMD EPYC).", "Together these used 20 vCPU-minutes."]}}